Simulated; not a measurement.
{"formula": "ZnNiMnO4", "space_group": "P4_122", "property": "relaxed structure and formation energy", "method": {"name": "r²SCAN+U (U = 2.4 eV on Ni and 1.7 eV on Mn)", "program": "dft", "known_error": "On oxides and halides with a U in our tests, it missed measured formation enthalpies by 0.03 eV per atom and volumes by 1% on average. Its competing phases and elements may have used any of our builds. Put on one zero, their energies agreed within 0.13 meV per atom in nine of ten, but about one magnetic run in fifty ended in another state."}, "notes": ["A learned potential took the relaxation's first steps, and DFT finished it. No distortion of lower symmetry was looked for, except any that an order of spins or orbitals brings, so the crystal may be unstable against one.", "The hull is built from a list of measured and predicted phases of these elements, in the same method. Most of those were relaxed by a learned potential and then loosely by DFT, which in a few left the potential's cell as it was.", "The energies of the metals with a U, and of O₂, F₂ and Cl₂, each have a shift that is fitted to measured formation enthalpies.", "A label such as O1 counts that element's sites, in the structure's order.", "The formation energy is relative to hcp Zn, Ni's fitted energy, Mn's fitted energy and O₂'s fitted energy.", "Our list of phases has no other structure of this formula, so none was compared.", "In our tests on oxides, the gap in r²SCAN with a U missed measured ones by 0.5 eV on average, and was about as often too wide as too narrow.", "r²SCAN+U can choose the wrong magnetic order, or give one to a crystal that really has none."], "values": {"formation_energy_eV_per_atom": -1.713, "energy_above_hull_meV_per_atom": 0, "band_gap_eV": 1.42, "gap_is_direct": false, "least_direct_gap_eV": 2.0, "density_g_per_cm3": 5.69, "volume_Å3_per_atom": 10.13, "magnetic_order": "ferrimagnetic", "kind_of_order_is_decided_in_this_method": true, "net_moment_μB_per_formula_unit": 1.0, "dimensions_of_bonding": 3, "is_polar": false, "nearest_neighbours_Å": {"Mn–O": 1.87, "Zn–O": 1.95, "Ni–O": 2.03}, "neighbours": {"Zn": "4 O (2 at 1.95 and 2 at 1.97 Å) [ZnO₄ tetrahedron, angles 106 to 113°]", "Ni": "6 O (2 at 2.03, 2 at 2.05 and 2 at 2.07 Å) [NiO₆ octahedron, angles 80 to 101°]", "Mn": "6 O (2 at 1.87, 2 at 1.91 and 2 at 1.95 Å) [MnO₆ octahedron, angles 82 to 94°]", "O1": "1 Mn at 1.87 Å, 1 Zn at 1.95 Å and 2 Ni at 2.03 and 2.05 Å", "O2": "2 Mn at 1.91 and 1.95 Å, 1 Zn at 1.97 Å and 1 Ni at 2.07 Å"}, "shortest_distances_of_other_pairs_Å": {"Ni–Mn": 2.92, "Mn–Mn": 2.92, "Ni–Ni": 2.93, "Zn–Ni": 3.41, "Zn–Mn": 3.42, "Zn–Zn": 3.56}, "lowest_mixture_of_other_formulas": [{"formula": "Zn2MnO4", "space_group": "P4_322", "share_of_atoms": 0.5, "formation_energy_eV_per_atom": -1.81, "structure_is_by_analogy": true}, {"formula": "NiMnO3", "space_group": "R-3", "share_of_atoms": 0.357, "formation_energy_eV_per_atom": -1.655, "structure_is_from": "the Materials Project"}, {"formula": "NiO", "space_group": "Fm-3m", "share_of_atoms": 0.143, "formation_energy_eV_per_atom": -1.234, "structure_is_from": "the Materials Project"}], "energy_above_that_mixture_meV_per_atom": -41}, "measured": ["Measured on ZnNiMnO4 (spinel, Fd-3m): saturation moment per atom 0.124 μB.", "Measured on ZnNiMnO4 (spinel, Fd-3m): saturation moment per atom 0.124 μB (4.2 K)."], "structure": {"cell": {"a": 5.874, "c": 8.223}, "sites": [["Zn", "4c", 0.2476, 0.2476, 0.375], ["Ni", "4a", 0, 0.252, 0], ["Mn", "4b", 0.5, 0.25, 0], ["O", "8d", 0.0319, 0.2674, 0.7514], ["O", "8d", 0.2658, 0.4833, 0.9819]], "relaxed_in": "r²SCAN+U (U = 2.4 eV on Ni and 1.7 eV on Mn)", "before_relaxation": {"source": "a guess, made by putting other elements into another crystal's structure, and relaxing or resizing it with learned potentials", "space_group": "P4_122", "cell": {"a": 5.857, "c": 8.209}, "sites": [["Zn", "4c", 0.2448, 0.2448, 0.375], ["Ni", "4a", 0, 0.2551, 0], ["Mn", "4b", 0.5, 0.2517, 0], ["O", "8d", 0.0339, 0.2654, 0.7528], ["O", "8d", 0.2653, 0.4848, 0.9824]]}}, "notes_on_the_results": {"notes": ["Through its 4 O, Zn shares corners with 6 Ni and 6 Mn. Through its 6 O, Ni shares edges with 2 Ni and 4 Mn, and corners with 6 Zn. Through its 6 O, Mn shares edges with 4 Ni and 2 Mn, and corners with 6 Zn.", "The relaxed crystal is itself among the listed phases, one built by analogy with a form of ZnNiGeO₄.", "Occupations of the d shells' natural orbitals, out of 1 for each spin, with U = 1.7 eV on Mn and 2.4 eV on Ni: Ni, majority 1.00 × 3, 0.99 × 2 and minority 1.00 × 2, 0.99, 0.16, 0.15; Mn, majority 0.99 × 3, 0.49 × 2 and minority 0.32 × 2, 0.13, 0.12 × 2.", "The band gap runs from the top of the valence bands at Γ in the minority spin to the bottom of the conduction bands at M in the other. The least direct gap within one spin lies at M."]}, "run_times": {"relaxation_and_ground_state": ["The learned potential PET-OMat, first guess at the structure, which DFT may not use (28 atoms): 11 s on 4 vCPUs (AMD EPYC).", "r²SCAN+U single point, 9 runs (28 atoms): from 18 s (36 k-points, light settings) to 36 s (36 k-points, spin-polarised, light settings) on 4 vCPUs (AMD EPYC), summing to 4.2 min.", "r²SCAN+U single point, 33 runs (spin-polarised): from 8 s (56 atoms, 16 k-points, light settings) to 27 s (28 atoms, 150 k-points) on 16 vCPUs, summing to 8.1 min.", "r²SCAN+U relaxation, 2 runs (28 atoms, 36 k-points, spin-polarised): 15 s (4 steps) and 17 s (5 steps) on 16 vCPUs (AMD EPYC).", "r²SCAN+U single point with band energies, 2 runs (28 atoms, 150 k-points, spin-polarised): 37 s (bands at 23 k-points) and 50 s (bands at 66 k-points) on 16 vCPUs (AMD EPYC).", "Together these used 3.0 vCPU-hours."]}}